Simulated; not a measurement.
{"formula": "Au3Sn2Bi", "space_group": "P2_1/m", "property": "optical response and colour of a metal", "method": {"name": "r²SCAN", "program": "dft", "known_error": "In our tests on 21 metals, its reflectance near 633 nm missed the measured one by 4 percentage points in the median, but by 19 to 28 in copper, TiN and AuAl₂, and in an earlier test by 38 in VN."}, "notes": ["The spectrum is that of independent particles, without local fields or spin–orbit coupling. The free electrons' damping isn't calculated, but taken as 0.1 eV. The transitions between bands are smeared by 0.1 eV, and their lifetimes, which would smooth peaks and dips, are left out.", "A reflectance is a flat surface's at normal incidence, and the colour is that of its mirror reflection in daylight. They and ε are means over polarisations. The film is free-standing and has that mean ε, and the sunlight is AM1.5G. The sphere is far smaller than the wavelength, and a value for a range is a mean over photon energy.", "r²SCAN puts the filled d bands of Au too high, so any transitions from them begin too low, in a true metal by some tenths of an eV.", "The lowest plasmon is taken as the first energy at which ε₁ rises through zero with an ε₂ under 2, or under 5 if that zero is sharp. The strongest peak of energy loss can lie far higher. Over 8 eV ε₁ often grazes zero, so the plasmon can be many eV wide, and another zero could have counted. Its energy hasn't been tested against measurement."], "structure": {"cell": {"a": 7.425, "b": 4.237, "c": 9.459, "beta": 105.64}, "sites": [["Au", "2e", 0.1395, 0.25, 0.1514], ["Au", "2e", 0.268, 0.25, 0.511], ["Au", "2e", 0.37, 0.25, 0.8313], ["Sn", "2e", 0.5127, 0.25, 0.3306], ["Sn", "2e", 0.7446, 0.25, 0.0078], ["Bi", "2e", 0.9632, 0.25, 0.6603]], "relaxed_in": "r²SCAN", "starting_structure": "a calculated one from the Alexandria database"}, "values": {"unscreened_plasma_energy_of_free_electrons_eV": 6.41, "least_unscreened_plasma_energy_over_polarisations_eV": 5.99, "polarisation_of_plasmon_and_onset": "in the direction in which the crystal conducts best", "lowest_plasmon_eV": 10.74, "interband_onset_eV": null, "reflectance_percent": {"450 nm": 81, "550 nm": 82, "633 nm": 82, "650 nm": 83}, "permittivity_at_633_nm": {"ε1": -29, "ε2": 19}, "interband_ε2": {"0.5 eV": 174, "0.75 eV": 82, "1 eV": 53, "1.25 eV": 48, "1.5 eV": 37, "2 eV": 18, "3 eV": 6.0, "5 eV": 4.5}, "plasmonic_quality_−ε1/ε2_at_633_nm": 1.5, "colour_CIELAB": {"L*": 92, "a*": 0, "b*": 0, "C*": 1}, "sunlight_absorbed_by_an_opaque_piece_percent": 17, "daylight_through_a_10_nm_film_percent": 18, "width_of_hyperbolic_range_eV": 0.0, "absorption_of_a_small_sphere_in_water_um2_per_um3": {"400 to 700 nm": 8.3, "700 to 1350 nm": 1.8}, "mean_interband_ε2_from_800_to_2500_nm": 69}, "ground_state": {"method": "r²SCAN", "program": "dft", "energy_above_hull_meV_per_atom": 45, "magnetic_order": "none"}, "notes_on_the_results": {"notes": ["The free electrons' plasma energy is 6.41 eV (6.7 along b, 6.6 perpendicular to the ab plane and 6.0 along a). The plasmon is given for light polarised in the direction in which the crystal conducts best. With the transitions between bands, the lowest plasmon lies at 10.74 eV, where that polarisation's ε₁ rises through zero and ε₂, with the free electrons' part, is 1.4.", "Up to 8 eV, the mean ε₂ of the transitions between bands has a local peak of 4.5 at 5.2 eV. For light polarised in the direction in which the crystal conducts best, the ε₂ of the transitions between bands is already over 1 at 0.3 eV, the lowest energy that is looked at, so no onset is given. A clear window, in which it stays under 1 just above the plasmon, is looked for only where the plasmon lies under 5 eV.", "At 633 nm, depending on the polarisation, the reflectance runs from 80 to 86%, a contrast of 5 points by the unrounded values.", "The absorption of a small sphere of it in water has no strong, clear peak between 0.5 and 5 eV, but rises to 114 μm² per μm³ by 5 eV. The sphere's plasmon needs ε₁ near −3.5 and a small ε₂."]}, "run_times": {"this_property": ["r²SCAN single point with independent-particle optics (12 atoms, 200 k-points, 100-point k-mesh for the optics, 184 bands, k·p interpolation between the k-points): 78 s on 16 vCPUs (Intel Xeon)."]}}